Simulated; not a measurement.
{"title": "Dissociative adsorption, on bare amorphous InGaZnO₄: TiCl₄ dissociates at its bond to Cl", "sort": "dissociative adsorption", "process": "Steps of this sort occur in chemical vapour and atomic layer deposition. These molecules and this surface are one of many combinations that were calculated for comparison, and need not be a working process.", "equation": "TiCl₄ → TiCl₃* + Cl*", "notation": "A star marks what is bound to the surface.", "surface": "bare amorphous InGaZnO₄", "molecules": ["TiCl₄, titanium tetrachloride"], "series": [{"series": "on several surfaces: TiCl₄ dissociates at its bond to Cl", "what_changes": "the surface", "here": "bare amorphous InGaZnO₄"}, {"series": "on bare amorphous InGaZnO₄: MCl₄ dissociates at its bond to Cl", "what_changes": "the central atom M", "here": "Ti"}, {"series": "on bare amorphous InGaZnO₄: TiL₄ dissociates at its bond to L", "what_changes": "the ligand L", "here": "Cl"}], "method": {"slab": "The slab was cut from a glass that the learned potential PET-MAD-S 1.6 quenched from the melt, and that r²SCAN+rVV10 relaxed to zero stress. Its lower part is held, and carries three split water molecules. That potential placed the water, and annealed the slab, and r²SCAN+rVV10 then chose among several forms. This is one patch of 1.2 nm² of one glass, whose sites differ from each other and from other patches'. For this record DFT relaxed all but the 49 held atoms of the slab's 93 (Ga₁₂In₁₂Zn₁₂H₆O₅₁), in a periodic cell of 10.83 by 10.76 Å at 88° (1.16 nm²) that is 30 Å high. Any DFT that went into making the slab beforehand, as for its lattice constants, was done in our DFT code, another plane-wave PAW code.", "dft": "Plane-wave PAW DFT in VASP 6.6.1, with a cutoff of 500 eV, the Γ point alone, Gaussian smearing of 0.01 eV and a dipole correction. Each gas is one molecule in a box, at the same cutoff. The PAW datasets are VASP's Cl_h, Ga_d, H_GW, In_d, O_GW_new, Ti_sv_GW and Zn_GW, whose projectors are applied in real space on slabs. Structures were converged on r²SCAN+rVV10's own forces, to 0.03 eV/Å unless a doubt says otherwise, by our optimiser, in which a learned potential only chooses the next point. Each energy is then a single point from a fresh start, with its total moment held at a whole number. Where a closed shell on a slab had orbitals that polarise easily, or a narrow gap, a start with opposed moments was tried too, and a triplet if that won, if the gap was narrow or, in r²SCAN+rVV10, if one atom had filled and empty levels close together. A molecule with a small gap was tried at other total moments. Other methods began from r²SCAN+rVV10's moments, and on a slab kept an open shell's total. The lowest state is given, and that search can miss a lower one. The values in HSE06-D3(BJ), rev-vdW-DF2 and RPBE are such single points on r²SCAN+rVV10's structures, and not those methods' own minima or saddles. RPBE has no dispersion term, so can put a state that dispersion binds, as it does a large adsorbed molecule, far too high. Short launches in RPBE start each run, seed its spins, and print the charges of r²SCAN+rVV10's orbitals, which they then hold still. Their energies and forces, of which VASP can warn, aren't used.", "search": "Paths were searched with the potential PET-MAD (PET-MAD-S 1.6, learned from r²SCAN without spin), with D3(BJ) added. From 16 choices of reacting atoms it relaxed 203 poses with the bonds half made, tried to climb from 32 of them to saddles, and drove the bonds from 20 other starts, and found 18 paths, repeats included. The choices were of these sorts: with the molecule's Ti brought to an O atom bonded to two Ga, and its Cl to a Zn atom bonded to three O; with the molecule's Ti brought to an O atom bonded to one Ga and one In, and its Cl to an In atom bonded to four O, across the bond between those; with the molecule's Ti brought to an O atom bonded to one Ga and one In, and its Cl to a Ga atom bonded to four O; with the molecule's Ti brought to an O atom bonded to two Ga, and its Cl to a Ga atom bonded to four O, across the bond between those; with the molecule's Ti brought to an O atom bonded to two Ga and one Zn, and its Cl to a Zn atom bonded to three O, across the bond between those; with the molecule's Ti brought to an O atom bonded to three Zn, and its Cl to a Zn atom bonded to three O, across the bond between those; with the molecule's Ti brought to an O atom bonded to one Ga and one In, and its Cl to a Ga atom bonded to four O, across the bond between those; with the molecule's Ti brought to an O atom bonded to one Ga, one In and one Zn, and its Cl to a Zn atom bonded to three O, across the bond between those. A second learned potential made 174 further searches for saddles and relaxed 200 poses of the adsorbed gas. 3 of the lowest paths were then tried in DFT. The record gives one that runs downhill from the gas if there is one, and otherwise the lowest, preferring those without side reactions. Each saddle has a negative curvature in DFT, and was followed down on both sides. A lower path, or another reaction altogether, may exist. Any barrier between the gas and the path's start wasn't searched for in DFT.", "zero_point_terms": "They are harmonic, from the vibrations of 13 atoms at and around the reacting bonds, with all the others held. Each is for r²SCAN+rVV10's own states, and needn't suit a method whose value is between others. DFT's are from central differences of 0.03 Å, which soften the turning of an X–H, so that a free H₂'s or HF's reads up to about 200i cm⁻¹. "}, "known_errors": ["This sort of step missed our check against measurements. Against 2 measured activation energies of water's and methanol's sticking on Si(001), with zero-point terms added, r²SCAN+rVV10 was off by 0.45 eV on average (123% of their mean size), and too low in each. On the same structures the error was 0.27 eV (74%) in HSE06-D3(BJ), 0.33 eV (92%) in rev-vdW-DF2, 0.15 eV (40%) in RPBE. An apparent activation energy of sticking is only a rough measure of the saddle's energy from the gas. No precursor was checked. These checks, and any counts of repeated searches, are from calculations in our DFT code, another code. On our DFT code's structures for 81 cases, VASP's barriers and energies differed from that code's by a mean 0.016 eV in r²SCAN+rVV10 (1.4% of their mean size), by 0.009 eV or less in HSE06-D3(BJ) and RPBE (under 1%), and by 0.031 eV in rev-vdW-DF2 (3%). In the 38 quickest of 64 cases that were repeated whole, r²SCAN+rVV10's values differed by a median 0.013 eV (1%). But three of those searches ended with another path or site, and had values up to fourfold, or 1.5 eV, apart.", "In 97 random steps of this kind, searched with one potential, a second search with twice the tries found a path more than 0.1 eV lower, or one with no barrier, in 16, where barriers averaged 0.9 eV. Three slower ones hadn't ended, and neither search can find a mechanism that wasn't among its routes.", "In our DFT code, a finer k-mesh moved barriers and reaction energies by under 0.01 eV on average (under 1%), and by 0.17 eV at most.", "Energies are electronic ones, extrapolated to no smearing, with no zero-point, thermal or entropy terms and no spin–orbit coupling. They hold for this slab and coverage, and the slab's size wasn't varied for this case."], "doubts": ["Some of these results are doubtful; see the notes after them."], "reacting_bonds": {"site_and_mechanism": "with the molecule's Ti brought to an O atom bonded to one Ga and one In, and its Cl to a Ga atom bonded to four O", "bonds_to_form": ["Ti94–O82", "Cl95–Ga81"], "bonds_to_break": ["Ti94–Cl95"]}, "outcome": "One saddle was found on the path.", "values": [{"quantity": "barrier", "definition": "The energy of the saddle less that of the path's start.", "eV": {"r²SCAN+rVV10": 0.39, "HSE06-D3(BJ)": 0.39, "rev-vdW-DF2": 0.34, "RPBE": 0.22}, "agreement": "The slab's 3 methods with dispersion span 0.05 eV, or 13% of r²SCAN+rVV10's value.", "zero_point_term_to_add_eV": {"r²SCAN+rVV10": 0.0}}, {"quantity": "saddle's energy from the gas", "definition": "The energy of the saddle less that of the reactants apart. It's negative where the saddle lies below the gas's level.", "eV": {"r²SCAN+rVV10": -2.83, "HSE06-D3(BJ)": -2.89, "rev-vdW-DF2": -2.31, "RPBE": -0.75}, "agreement": "The slab's 3 methods with dispersion agree on the sign, and span 0.58 eV, or 20% of r²SCAN+rVV10's value. RPBE, without dispersion, has the same sign as r²SCAN+rVV10.", "zero_point_term_to_add_eV": {"r²SCAN+rVV10": 0.03}}, {"quantity": "reverse barrier", "definition": "The energy of the saddle less that of the path's end.", "eV": {"r²SCAN+rVV10": 0.37, "HSE06-D3(BJ)": 0.37, "rev-vdW-DF2": 0.33, "RPBE": 0.21}, "agreement": "The slab's 3 methods with dispersion span 0.04 eV, or 11% of r²SCAN+rVV10's value.", "zero_point_term_to_add_eV": {"r²SCAN+rVV10": -0.01}}, {"quantity": "adsorption energy", "definition": "The energy of the path's start less that of the reactants apart. It's negative where the gas binds, before it reacts. Places near the reacting sites were searched, and DFT also began from the lowest pose of a separate search over the whole face.", "eV": {"r²SCAN+rVV10": -3.22, "HSE06-D3(BJ)": -3.29, "rev-vdW-DF2": -2.65, "RPBE": -0.97}, "agreement": "The slab's 3 methods with dispersion agree on the sign, and span 0.64 eV, or 20% of r²SCAN+rVV10's value. RPBE, without dispersion, has the same sign as r²SCAN+rVV10.", "zero_point_term_to_add_eV": {"r²SCAN+rVV10": 0.03}}, {"quantity": "reaction energy", "definition": "The energy of the path's end less that of the reactants apart. It's negative where the step releases energy. The product is the minimum in which this path ends, and may not be the lowest.", "eV": {"r²SCAN+rVV10": -3.2, "HSE06-D3(BJ)": -3.26, "rev-vdW-DF2": -2.64, "RPBE": -0.96}, "agreement": "The slab's 3 methods with dispersion agree on the sign, and span 0.62 eV, or 19% of r²SCAN+rVV10's value. RPBE, without dispersion, has the same sign as r²SCAN+rVV10.", "zero_point_term_to_add_eV": {"r²SCAN+rVV10": 0.04}}, {"quantity": "reaction energy to the lowest product found", "definition": "The same equation's energy, to the lowest product of a separate search over sites and conformers, which a learned potential proposed and DFT relaxed. No path to that product was calculated. This case's series take this value. Its route or site, before it relaxed: with the molecule's Ti brought to an O atom bonded to one Ga and one In, and its Cl to a Ga atom bonded to four O. In it Ga81 is bonded to O67, O66, O69, O79 and Cl95; O82 is bonded to Ga84, Ti94 and In63; Ti94 is bonded to O74, O82, Cl96, Cl98 and Cl97; Cl95 is bonded to Ga81 and Ga70. The surface has also rebuilt (Zn62–O66 formed, and Zn62–O74 and In64–O74 parted), which the value includes.", "eV": {"r²SCAN+rVV10": -3.32, "HSE06-D3(BJ)": -3.42, "rev-vdW-DF2": -2.76, "RPBE": -1.25}, "agreement": "The slab's 3 methods with dispersion agree on the sign, and span 0.66 eV, or 20% of r²SCAN+rVV10's value. RPBE, without dispersion, has the same sign as r²SCAN+rVV10."}], "rate_constants": {"about": "log₁₀ of rates in s⁻¹ over one saddle at one site, by harmonic transition-state theory. Each takes its method's energies, and r²SCAN+rVV10's quantum vibrations of the atoms that the zero-point terms cover, with those under 50 cm⁻¹ raised to that. The spread is that of the methods with dispersion. It isn't the whole error, since tunnelling, other paths, anharmonic motion and the other atoms' entropy are left out. None is given where a barrier is too low for the theory, or from a molecule that the method binds by under 3kT. They haven't been checked against measurements, and aren't rates of growth or etching.", "tables": [{"of": "From the path's start over the saddle. The molecule can desorb instead, so this doesn't rank gases by how readily they react.", "rates": [{"celsius": 100, "log10_per_second": {"r²SCAN+rVV10": 7.0, "HSE06-D3(BJ)": 7.0, "rev-vdW-DF2": 7.7, "RPBE": 9.5}, "spread_in_decades": 0.7}, {"celsius": 200, "log10_per_second": {"r²SCAN+rVV10": 8.2, "HSE06-D3(BJ)": 8.2, "rev-vdW-DF2": 8.7, "RPBE": 10.1}, "spread_in_decades": 0.5}, {"celsius": 300, "log10_per_second": {"r²SCAN+rVV10": 8.9, "HSE06-D3(BJ)": 8.9, "rev-vdW-DF2": 9.4, "RPBE": 10.5}, "spread_in_decades": 0.5}, {"celsius": 400, "log10_per_second": {"r²SCAN+rVV10": 9.4, "HSE06-D3(BJ)": 9.4, "rev-vdW-DF2": 9.8, "RPBE": 10.8}, "spread_in_decades": 0.4}]}, {"of": "Backwards from the path's end over the saddle.", "rates": [{"celsius": 100, "log10_per_second": {"r²SCAN+rVV10": 7.7, "HSE06-D3(BJ)": 7.7, "rev-vdW-DF2": 8.2, "RPBE": 9.8}, "spread_in_decades": 0.5}, {"celsius": 200, "log10_per_second": {"r²SCAN+rVV10": 8.7, "HSE06-D3(BJ)": 8.7, "rev-vdW-DF2": 9.1, "RPBE": 10.4}, "spread_in_decades": 0.4}, {"celsius": 300, "log10_per_second": {"r²SCAN+rVV10": 9.4, "HSE06-D3(BJ)": 9.4, "rev-vdW-DF2": 9.7, "RPBE": 10.8}, "spread_in_decades": 0.3}, {"celsius": 400, "log10_per_second": {"r²SCAN+rVV10": 9.9, "HSE06-D3(BJ)": 9.9, "rev-vdW-DF2": 10.2, "RPBE": 11.0}, "spread_in_decades": 0.3}]}]}, "notes": ["HSE06-D3(BJ)'s exact exchange is on VASP's coarser grid (PRECFOCK = Fast). "], "states": {"about": "All of these are r²SCAN+rVV10's, unless a key names another method. An atom's number is its place in the cell, and a bonded neighbour is any atom within about 1.3 times the sum of the covalent radii, which at a saddle can be a mere contact. Energies count from the surface before the step, with any arriving gas far away. An imaginary wavenumber is from DFT's curvature along a direction that the optimiser's model gave, so its size is roughly a lower limit. A slab's gap and edges are those of the whole thin slab at its k-points, surface states and underside included, so they aren't the material's own. Where a molecule has no bound empty level, its LUMO is a state of its box. The dipole is the whole cell's, and is positive where its positive end is on top. Bader's charges are from VASP's smooth valence density, in basins that critic2 found, and in tests lay up to 0.23 e from those of our DFT code (about 6% of Si's, and 10% of H's). ", "in_order": [{"state": "the surface before the step", "is": "a minimum", "bonded_neighbours_Å": {"Ga81": "O66 1.82, O67 1.87, O79 1.90, O69 1.90", "O82": "Ga84 1.78, In63 2.01"}, "bader_charges_e": {"Ga81": 1.88, "O82": -1.15}, "gap_eV": {"r²SCAN+rVV10": 1.92, "HSE06-D3(BJ)": 2.99}, "band_edges_from_the_vacuum_eV": {"r²SCAN+rVV10": {"highest_filled": -7.24, "lowest_empty": -5.32}, "HSE06-D3(BJ)": {"highest_filled": -8.03, "lowest_empty": -5.04}}, "dipole_e_Å": -1.21}, {"state": "the arriving gas", "is": "a molecule of TiCl₄", "lengths_Å": {"Ti94–Cl95": 2.17}, "bonded_neighbours_Å": {"Ti94": "Cl98 2.17, Cl97 2.17, Cl95 2.17, Cl96 2.17", "Cl95": "Ti94 2.17"}, "bader_charges_e": {"Ti94": 2.01, "Cl95": -0.5}, "homo_lumo_gap_eV": {"r²SCAN+rVV10": 4.08, "HSE06-D3(BJ)": 5.12}}, {"state": "the path's start", "is": "a minimum", "energy_eV": -3.22, "lengths_Å": {"Ti94–O82": 1.86, "Cl95–Ga81": 4.04, "Ti94–Cl95": 2.33}, "bonded_neighbours_Å": {"Ga81": "O66 1.81, O67 1.88, O79 1.90, O69 1.92", "O82": "Ti94 1.86, Ga84 1.88, In63 2.19", "Ti94": "O82 1.86, O74 2.11, Cl98 2.20, Cl95 2.33, Cl97 2.48, Cl96 2.53", "Cl95": "Ti94 2.33, Ga70 2.52"}, "bader_charges_e": {"Ga81": 1.87, "O82": -1.19, "Ti94": 2.17, "Cl95": -0.56, "sum over the atoms from the gas": -0.09}, "gap_eV": {"r²SCAN+rVV10": 1.96, "HSE06-D3(BJ)": 3.11}, "dipole_e_Å": -1.33, "other_bonds_since_the_reactants": "Zn62–Cl97, In63–Cl96, Ga70–Cl95 and O74–Ti94 formed"}, {"state": "the saddle", "is": "a saddle", "energy_eV": -2.83, "lengths_Å": {"Ti94–O82": 1.85, "Cl95–Ga81": 3.06, "Ti94–Cl95": 3.0}, "angles_deg": {"Cl95–Ti94–O82": 82, "Ti94–Cl95–Ga81": 111}, "bonded_neighbours_Å": {"Ga81": "O66 1.81, O67 1.91, O69 1.93, O79 1.93", "O82": "Ti94 1.85, Ga84 1.87, In63 2.19", "Ti94": "O82 1.85, O74 1.86, Cl98 2.19, Cl96 2.44, Cl97 2.58", "Cl95": "Ga70 2.31"}, "bader_charges_e": {"Ga81": 1.86, "O82": -1.2, "Ti94": 2.17, "Cl95": -0.63, "sum over the atoms from the gas": -0.15}, "gap_eV": {"r²SCAN+rVV10": 1.96, "HSE06-D3(BJ)": 3.04}, "dipole_e_Å": -1.53, "other_bonds_since_the_reactants": "Zn62–Cl97, In63–Cl96, Ga70–Cl95 and O74–Ti94 formed, and In64–O74 parted"}, {"state": "the path's end", "is": "a minimum", "energy_eV": -3.2, "lengths_Å": {"Ti94–O82": 1.82, "Cl95–Ga81": 2.37, "Ti94–Cl95": 4.01}, "bonded_neighbours_Å": {"Ga81": "O66 1.85, O67 1.92, O69 1.95, O79 2.13, Cl95 2.37", "O82": "Ti94 1.82, Ga84 1.89, In63 2.20", "Ti94": "O82 1.82, O74 1.82, Cl98 2.18, Cl96 2.46, Cl97 2.60", "Cl95": "Ga81 2.37, Ga70 2.43"}, "bader_charges_e": {"Ga81": 1.85, "O82": -1.19, "Ti94": 2.16, "Cl95": -0.59, "sum over the atoms from the gas": -0.13}, "gap_eV": {"r²SCAN+rVV10": 1.65, "HSE06-D3(BJ)": 2.68}, "dipole_e_Å": -1.48, "other_bonds_since_the_reactants": "Zn62–Cl97, In63–Cl96, Ga70–Cl95 and O74–Ti94 formed, and In64–O74 parted"}]}, "structures": {"about": "Positions in Å of the reacting groups and the atoms that hold them, with the vacuum along +z. The slab is periodic in its plane, so two bonded atoms may be printed a cell apart. The minima and saddles are r²SCAN+rVV10's.", "the path's start": "Zn62 9.13 0.08 15.75; In63 12.90 2.90 16.17; O66 7.52 7.93 16.94; O67 8.52 7.97 14.50; O69 10.61 6.87 16.49; Ga70 8.30 3.41 15.24; O74 9.60 2.04 15.69; O79 9.00 5.13 15.52; Ga81 8.74 6.94 16.05; O82 11.13 3.74 17.14; Ga84 10.83 5.13 15.91; Ti94 10.06 2.35 17.73; Cl95 7.95 3.35 17.73; Cl96 12.22 1.03 17.73; Cl97 9.18 0.05 18.02; Cl98 10.20 2.63 19.91", "the saddle": "Zn62 9.03 0.11 15.80; In63 12.81 3.01 16.22; O66 7.41 7.93 16.92; O67 8.42 8.01 14.50; O69 10.49 6.92 16.52; Ga70 8.15 3.60 15.36; O74 9.18 2.13 16.05; O79 9.06 5.27 15.12; Ga81 8.63 6.91 16.04; O82 11.00 3.87 17.09; Ga84 10.78 5.23 15.83; Ti94 10.03 2.41 17.69; Cl95 7.76 4.36 17.50; Cl96 12.25 1.52 18.20; Cl97 9.53 -0.11 17.98; Cl98 9.40 2.71 19.77", "the path's end": "Zn62 8.92 0.02 15.79; In63 12.89 3.07 16.17; O66 7.50 8.17 17.03; O67 8.25 7.85 14.57; O69 10.38 6.89 16.57; Ga70 8.16 3.64 15.27; O74 9.07 2.12 16.05; O79 9.14 5.22 14.97; Ga81 8.48 6.84 16.18; O82 10.99 3.83 16.98; Ga84 10.79 5.28 15.78; Ti94 10.29 2.20 17.40; Cl95 7.40 4.97 17.16; Cl96 12.53 1.62 18.23; Cl97 10.01 -0.36 17.74; Cl98 9.17 2.61 19.22"}, "notes_on_the_results": {"doubts": ["Another proposed path, which might be lower, came to nothing in DFT. The path has a hump, at which no saddle was found."]}, "run_times": ["search for the step's paths with the learned potential PET-MAD and D3(BJ) (98 atoms): 4,144 s on 16 vCPUs (AMD EPYC).", "first guesses at the step's saddles with the learned potential PET-MAD and D3(BJ) (98 atoms): 395 s on 16 vCPUs (AMD EPYC).", "searches for saddles and their ends with a learned potential, and not DFT, 3 runs (98 atoms): 21 to 291 s each on one shared H100.", "turning groups about their bonds, with no energies: 3 s on 4 vCPUs (AMD EPYC).", "relaxations with a learned potential, and not DFT, 2 runs (98 atoms): 12 to 62 s each on one shared H100.", "checks of the proposed structures with the learned potential PET-MAD and D3(BJ), 2 runs (98 atoms): 32 to 318 s each on 8 vCPUs (AMD EPYC).", "r²SCAN+rVV10 relaxation in VASP, with the learned potential PET-MAD choosing the steps, 9 runs (93 to 98 atoms): 1,010 to 5,418 s each on 32 vCPUs (AMD EPYC, Intel Xeon).", "r²SCAN+rVV10 single point in VASP, after a rough start in RPBE, 11 runs (93 to 98 atoms): 771 to 3,308 s each on 32 vCPUs (AMD EPYC, Intel Xeon).", "r²SCAN+rVV10 relaxation of a molecule in VASP, with the learned potential PET-MAD choosing the steps (5 atoms): 191 s on 8 vCPUs (AMD EPYC).", "r²SCAN+rVV10 single point of a molecule in VASP, after a rough start in RPBE (5 atoms): 210 s on 8 vCPUs (AMD EPYC).", "r²SCAN+rVV10 search for saddles and their ends in VASP, with the learned potential PET-MAD choosing the steps (98 atoms): 46,037 s on 32 vCPUs (AMD EPYC).", "search for the lowest product with the learned potential PET-MAD and D3(BJ) (98 atoms): 538 s on 16 vCPUs (AMD EPYC).", "rev-vdW-DF2 single point in VASP, after a rough start in RPBE, 5 runs (93 to 98 atoms): 1,623 to 2,268 s each on 16 vCPUs (AMD EPYC, Intel Xeon).", "RPBE single point in VASP, after a rough start in RPBE, 5 runs (93 to 98 atoms): 746 to 1,353 s each on 16 vCPUs (AMD EPYC, Intel Xeon).", "HSE06-D3(BJ) single point in VASP, after a rough start in RPBE, 5 runs (93 to 98 atoms): 1,161 to 5,756 s each on 32 vCPUs (AMD EPYC).", "rev-vdW-DF2 single point of a molecule in VASP, after a rough start in RPBE (5 atoms): 841 s on 8 vCPUs (AMD EPYC).", "RPBE single point of a molecule in VASP, after a rough start in RPBE (5 atoms): 155 s on 8 vCPUs (AMD EPYC).", "HSE06-D3(BJ) single point of a molecule in VASP, after a rough start in RPBE (5 atoms): 67 s on 8 vCPUs (AMD EPYC).", "r²SCAN+rVV10 force constants by finite differences in VASP, 4 runs (93 to 98 atoms): 10,062 to 34,638 s each on 32 vCPUs (AMD EPYC, Intel Xeon).", "r²SCAN+rVV10 force constants by finite differences in VASP (5 atoms): 1,065 s on 8 vCPUs (Intel Xeon)."]}